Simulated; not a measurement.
{"material": "amorphous Hf₈₃Si₁₇ oxide", "family": "amorphous high-κ oxides", "design": {"base": "Hf", "second": "Si", "second_percent": 17, "third": null, "third_percent": 0, "fourth": null, "fourth_percent": 0, "nitrogen": 0}, "nominal_atomic_percent": {"Hf": 27.67, "O": 66.67, "Si": 5.67}, "method": "One cell of this glass, which learned potentials quenched from the melt and DFT then relaxed. One cell's values scatter about the glass's. Springs kept the hot anions from pairing. So fast a quench leaves more disorder than a real glass has, and the composition may really crystallise or unmix. VASP then calculated the cells in r²SCAN+rVV10 at one k-point, without spin. A cell counts as relaxed if no force is over 0.15 eV/Å. A learned potential proposes how the ions follow a strain or a field, and directions in which it slides are pinned. That can leave one cell's modulus a fifth too high. The moduli are Voigt's averages, an upper bound. Neighbours are counted within 1.32 times the cation's usual distance to its three nearest anions, and their means are over the cations. The mean bond length averages each kind of bond's median. The formation energy is from the elements' crystals and molecules, whose runs had their own cutoff and k-meshes, with no correction. The electrons' responses are plain r²SCAN's. The spectrum is of independent electrons on a finer mesh, with the empty bands raised by HSE06's shift. Tauc's line is fitted where α is 30,000 to 200,000 per cm, and no gap is given where it ends well below the cells' lowest transitions. The index is at 633 nm, from ε∞ in a finite field, with that spectrum's dispersion.", "check_against_measurements": {"summary": "Against measurements on dense films and bulk glasses of oxides and oxynitrides, this method's mean error, and its root-mean-square error in a change, were: density 1% low and 5% (45 cases); Young's modulus 18% low and 21% (29 cases); index 1% high and 3% (34 cases); dielectric constant κ 3% low and 37% (76 cases); Tauc gap 13% low and 23% (31 cases, and 1 with no value). Over amorphous materials of all sorts, they were 1% high and 2% for 50 bond lengths, and 1% high and 13% for 53 coordination numbers. No formation energy or thermal conductivity was compared.", "properties": {"density": {"bar": "met", "least_change_taken_as_resolved": "12%"}, "Young's modulus": {"bar": "missed, with an error in a change of 21% (23% among films), against a bar of 11% and 64% for predicting no change", "least_change_taken_as_resolved": "26%"}, "refractive index": {"bar": "missed, with an error in a change of 4.1% among films, against a bar of 3.5% and 19% for predicting no change", "least_change_taken_as_resolved": "7%"}, "dielectric constant κ": {"bar": "missed, with an error in a change of 37% (45% among films), against a bar of 15% and 90% for predicting no change", "least_change_taken_as_resolved": "57%"}, "Tauc gap": {"bar": "missed, with an error in a change of 23%, against a bar of 9% and 39% for predicting no change", "least_change_taken_as_resolved": "26%"}, "mean bond length": {"bar": "missed, with an error in a change of 2.7% among films, against a bar of 2% and 22% for predicting no change", "least_change_taken_as_resolved": "4%"}, "mean coordination number": {"bar": "missed, with an error in a change of 13% (15% among films), against a bar of 10% and 69% for predicting no change", "least_change_taken_as_resolved": "17%"}}}, "atoms_in_the_cell": {"Hf": 28, "O": 68, "Si": 6}, "density_g_per_cm3": 8.483, "youngs_modulus_gpa": 125.134, "mean_coordination": 6.147, "mean_bond_length_angstrom": 2.065, "formation_energy_ev_per_atom": -3.581, "static_dielectric_constant": 16.018, "refractive_index": 2.022, "tauc_gap_ev": 5.523, "bulk_modulus_gpa": 116.372, "shear_modulus_gpa": 47.371, "electronic_dielectric_constant": 3.978, "hse06_gap_between_levels_at_gamma_ev": 5.35, "failures": [], "structure_from_the_learned_potential": {"cubic_cell_side_angstrom": 10.71, "positions_angstrom": {"Hf": [[5.245, 2.386, 5.444], [10.611, 2.992, 1.237], [4.909, 0.695, 2.586], [6.492, 5.552, 4.441], [6.511, 8.676, 3.588], [0.881, 5.256, 6.749], [9.517, 8.04, 1.611], [0.66, 2.345, 5.354], [3.354, 3.653, 3.092], [6.92, 8.055, 6.488], [7.705, 3.097, 2.565], [3.016, 10.574, 4.876], [10.459, 0.267, 2.622], [8.398, 3.753, 6.362], [0.329, 8.443, 4.447], [7.169, 9.93, 0.466], [3.964, 9.635, 9.988], [2.978, 1.844, 7.808], [5.011, 4.928, 8.001], [7.782, 0.904, 7.899], [2.63, 4.579, 10.684], [0.582, 5.122, 3.524], [0.188, 10.642, 10.004], [9.349, 6.322, 9.17], [1.478, 7.616, 9.792], [5.041, 2.071, 10.395], [3.428, 6.948, 4.568], [10.428, 2.765, 8.667]], "O": [[6.869, 2.901, 0.625], [0.562, 1.085, 0.916], [1.608, 3.937, 1.929], [5.4, 7.298, 5.21], [8.809, 7.283, 7.392], [4.308, 0.837, 6.31], [4.155, 2.335, 1.535], [4.131, 0.65, 9.004], [0.72, 6.478, 8.33], [0.948, 10.37, 4.282], [6.007, 3.627, 9.252], [4.777, 4.307, 4.425], [10.359, 7.021, 0.056], [5.804, 6.337, 0.245], [8.147, 9.627, 7.585], [6.872, 0.702, 9.627], [7.812, 3.944, 4.441], [8.013, 7.732, 9.952], [6.164, 6.646, 8.385], [6.69, 4.994, 2.39], [7.124, 9.51, 5.239], [9.648, 4.277, 2.434], [7.027, 2.033, 6.342], [7.544, 8.115, 1.785], [7.726, 7.104, 4.594], [3.233, 8.116, 8.683], [3.613, 6.418, 6.685], [3.409, 2.92, 9.642], [6.732, 10.37, 2.348], [0.819, 9.202, 1.653], [6.669, 4.943, 6.47], [1.874, 1.044, 6.213], [9.788, 4.699, 7.766], [8.066, 5.086, 9.97], [8.957, 1.608, 2.188], [2.102, 6.421, 0.413], [3.522, 5.414, 9.121], [10.27, 4.461, 5.311], [4.233, 3.334, 6.982], [2.378, 8.37, 3.524], [5.23, 8.802, 7.322], [2.648, 5.661, 3.337], [5.162, 6.879, 2.904], [5.809, 8.741, 10.107], [9.247, 9.936, 0.624], [6.215, 2.045, 3.493], [9.51, 9.288, 3.338], [3.708, 1.794, 4.072], [9.212, 2.926, 10.475], [1.909, 9.666, 9.984], [1.379, 3.409, 7.341], [5.098, 0.16, 0.599], [10.499, 6.928, 3.045], [8.164, 2.94, 8.398], [1.219, 1.348, 8.904], [10.404, 8.963, 6.216], [1.89, 3.82, 4.712], [0.34, 2.044, 3.437], [4.194, 4.797, 1.444], [2.968, 8.754, 5.972], [9.542, 0.828, 8.818], [0.768, 3.833, 10.171], [3.476, 8.692, 1.029], [4.765, 9.821, 3.94], [1.216, 6.6, 5.226], [10.426, 8.872, 8.875], [9.729, 2.147, 6.552], [2.84, 10.708, 2.572]], "Si": [[6.473, 7.262, 9.839], [3.831, 8.015, 7.173], [9.543, 8.769, 7.525], [5.441, 5.796, 1.689], [2.41, 9.217, 2.095], [7.656, 3.509, 9.941]]}}, "structure_relaxed_by_dft": {"cubic_cell_side_angstrom": 10.698, "positions_angstrom": {"Hf": [[5.238, 2.384, 5.434], [10.6, 2.979, 1.245], [4.898, 0.696, 2.568], [6.484, 5.547, 4.44], [6.512, 8.694, 3.592], [0.891, 5.255, 6.75], [9.495, 8.022, 1.596], [0.635, 2.353, 5.354], [3.344, 3.646, 3.092], [6.92, 8.042, 6.493], [7.69, 3.1, 2.566], [3.006, 10.565, 4.858], [10.436, 0.258, 2.613], [8.38, 3.755, 6.364], [0.327, 8.422, 4.433], [7.163, 9.928, 0.462], [3.969, 9.627, 9.959], [2.965, 1.852, 7.786], [4.987, 4.935, 7.991], [7.784, 0.902, 7.875], [2.63, 4.559, 10.687], [0.574, 5.116, 3.525], [0.199, 10.626, 9.986], [9.364, 6.306, 9.165], [1.508, 7.595, 9.812], [5.036, 2.067, 10.366], [3.43, 6.935, 4.55], [10.409, 2.765, 8.667]], "O": [[6.855, 2.89, 0.626], [0.558, 1.078, 0.912], [1.608, 3.913, 1.935], [5.395, 7.294, 5.221], [8.819, 7.263, 7.388], [4.301, 0.834, 6.296], [4.143, 2.337, 1.518], [4.119, 0.659, 8.98], [0.74, 6.459, 8.342], [0.948, 10.343, 4.261], [5.991, 3.638, 9.245], [4.771, 4.313, 4.416], [10.368, 7.014, 0.061], [5.801, 6.335, 0.244], [8.149, 9.61, 7.588], [6.859, 0.711, 9.604], [7.799, 3.937, 4.442], [8.028, 7.733, 9.95], [6.172, 6.641, 8.369], [6.69, 4.997, 2.388], [7.114, 9.524, 5.251], [9.631, 4.269, 2.439], [7.014, 2.046, 6.339], [7.515, 8.119, 1.777], [7.714, 7.109, 4.61], [3.22, 8.11, 8.662], [3.611, 6.401, 6.675], [3.41, 2.934, 9.606], [6.726, 10.381, 2.346], [0.811, 9.178, 1.647], [6.65, 4.939, 6.468], [1.865, 1.051, 6.186], [9.784, 4.692, 7.762], [8.05, 5.096, 9.963], [8.946, 1.617, 2.18], [2.09, 6.382, 0.455], [3.503, 5.438, 9.125], [10.263, 4.438, 5.316], [4.222, 3.342, 6.96], [2.37, 8.343, 3.505], [5.226, 8.792, 7.324], [2.636, 5.652, 3.325], [5.158, 6.87, 2.917], [5.814, 8.731, 10.092], [9.241, 9.925, 0.629], [6.2, 2.05, 3.493], [9.49, 9.267, 3.324], [3.701, 1.785, 4.057], [9.198, 2.939, 10.467], [1.924, 9.661, 9.986], [1.378, 3.401, 7.328], [5.089, 0.153, 0.586], [10.484, 6.916, 3.033], [8.144, 2.94, 8.394], [1.216, 1.347, 8.878], [10.399, 8.955, 6.209], [1.887, 3.811, 4.704], [0.331, 2.039, 3.433], [4.193, 4.788, 1.454], [2.966, 8.737, 5.948], [9.521, 0.829, 8.832], [0.77, 3.825, 10.167], [3.469, 8.65, 1.001], [4.758, 9.808, 3.928], [1.207, 6.586, 5.214], [10.433, 8.852, 8.872], [9.696, 2.139, 6.569], [2.844, 10.679, 2.552]], "Si": [[6.485, 7.254, 9.83], [3.825, 8.006, 7.158], [9.546, 8.754, 7.524], [5.435, 5.796, 1.688], [2.408, 9.184, 2.076], [7.641, 3.513, 9.934]]}}, "run_times": ["melt and quench on the learned potential PET-MAD-S 1.6 (with VASP's single points, to correct its pressure), 6 runs (99 to 102 atoms): 6,690 to 7,030 s each on 4 vCPUs (AMD EPYC).", "r²SCAN+rVV10 relaxation in VASP, 6 runs (99 to 102 atoms): 261 to 486 s each on 16 vCPUs (AMD EPYC, Intel Xeon).", "r²SCAN response to a field in VASP, 4 runs (99 to 102 atoms): 1,370 to 1,808 s each on 16 vCPUs (AMD EPYC).", "r²SCAN+rVV10 force constants in VASP, 4 runs (99 to 102 atoms): 556 to 794 s each on 16 vCPUs (AMD EPYC, Intel Xeon).", "r²SCAN+rVV10 elastic constants in VASP, 6 runs (99 to 102 atoms): 834 to 1,689 s each on 16 vCPUs (AMD EPYC, Intel Xeon).", "HSE06 levels in VASP, 4 runs (99 to 102 atoms): 196 to 325 s each on 16 vCPUs (AMD EPYC, Intel Xeon).", "r²SCAN optical spectrum in VASP, 4 runs (99 to 102 atoms): 475 to 932 s each on 16 vCPUs (AMD EPYC, Intel Xeon)."]}